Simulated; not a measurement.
{"formula": "RbFeMo2O8", "space_group": "P-3m1", "property": "relaxed structure and ground state", "method": {"name": "LAK", "program": "VASP 6.6.1", "in_general": "The crystal is relaxed with density functional theory in VASP, a plane-wave PAW code, using LAK, a meta-GGA functional, with spin. DFT starts from a learned potential's guess (PET-MAD or PET-OMat) where that lies near the starting structure, and from the starting structure too where the guess goes far. A few collinear magnetic orders are tried wherever a moment survives, and the relaxation keeps the starting symmetry unless such an order lowers it. All this is at 0 K, for perfectly ordered crystals, without zero-point energy, spin–orbit coupling, a Hubbard U or long-range dispersion forces. VASP gives the energies, forces and stresses, and our own optimiser moves the atoms and the cell, with the stress corrected for the finite cutoff."}, "caution": "Some of these results are doubtful; see the notes after them.", "values": {"volume_Å3_per_atom": 17.41, "density_g_per_cm3": 3.66, "formation_energy_eV_per_atom": -2.206, "band_gap_eV": 2.34, "least_direct_gap_eV": 2.41, "magnetic_order": "ferromagnetic", "net_spin_moment_μB_per_formula_unit": 5.0, "largest_atomic_spin_moment_μB": 4.02}, "structure": {"cell": {"a": 5.71, "c": 7.401}, "sites": [["Rb", "1a", 0, 0, 0], ["Fe", "1b", 0, 0, 0.5], ["Mo", "2d", "1/3", "2/3", 0.2635], ["O", "2d", "1/3", "2/3", 0.0303], ["O", "6i", 0.1619, 0.8381, 0.3388]], "relaxed_in": "LAK", "starting_structure": "a calculated one from the Materials Project", "before_relaxation": {"space_group": "P-3m1", "cell": {"a": 5.788, "c": 7.877}, "sites": [["Rb", "1a", 0, 0, 0], ["Fe", "1b", 0, 0, 0.5], ["Mo", "2d", "1/3", "2/3", 0.2791], ["O", "2d", "1/3", "2/3", 0.0568], ["O", "6i", 0.1614, 0.8386, 0.3486]]}}, "notes_on_the_results": {"notes": ["Relaxed RbFeMo₂O₈: space group P-3m1, 12 atoms in the primitive cell, 17.41 Å³ per atom, 3.66 g/cm³", "Neighbours: Rb has 12 O (6 at 2.98 and 6 at 3.30 Å). Fe has 6 O at 2.00 Å [FeO₆ octahedron]. Mo has 4 O (1 at 1.73 and 3 at 1.78 Å) [MoO₄ tetrahedron]. O1 has 1 Mo at 1.73 Å and 3 Rb at 3.30 Å. O2 has 1 Mo at 1.78 Å, 1 Fe at 2.00 Å (Mo–O–Fe 162°) and 1 Rb at 2.98 Å. The shortest Rb–Fe distance is 3.70 Å, Fe–Mo 3.73 Å and Rb–Mo 3.83 Å.", "Formation energy: −2.206 eV per atom, from bcc Rb (space group Im-3m), ferromagnetic bcc Fe (space group Im-3m), bcc Mo (space group Im-3m) and O₂ molecules.", "Magnetism: undecided, since the lowest states are too close to rank with confidence. One has opposed spins and no net moment, and the results here are for another, which is ferromagnetic, with a net moment of 5.00 μB per formula unit (μ₀M = 0.279 T). The moments within atomic spheres, whose radii are about 0.4 of each atom's shortest bond and so grow with it, are Fe 4.02, O2 0.09 μB.", "This is the lowest state found from six collinear starts. On the structure relaxed from parallel spins, rougher runs with fewer k-points give the states these energies in meV per Fe, by the share of Fe–Fe pairs that are opposed: parallel, 0; 2/3 at 5.71 Å and none at 7.40 Å, +5.0; 1/3 at 5.71 Å and none at 7.40 Å, +5.0; none at 5.71 Å and all at 7.40 Å, +14.7. With the full k-points, and relaxed only where that promised a gain, the best other state lies 0.2 meV per Fe higher. The gap depends on the order: in LAK and on the same k-points, the other state, with opposed spins and no net moment, has a gap that is 0.15 eV wider. The list leaves out further states, from +14.8 up.", "Band gap (LAK): 2.34 eV, from the top of the valence bands at L in the majority spin to the bottom of the conduction bands at Γ in the other. The least direct gap within one spin is 2.41 eV, at Γ."]}, "run_times": {"this_calculation": ["VASP, LAK single point, 8 runs (light settings): from 3.0 min (12 atoms, 18 k-points) to 17 min (24 atoms, 18 k-points, spin-polarised) on 4 vCPUs, summing to 54 min.", "VASP, LAK single point, 5 runs (spin-polarised): from 5.6 min (12 atoms, 108 k-points) to 40 min (24 atoms, 96 k-points) on 16 vCPUs, summing to 88 min.", "VASP, LAK single point (48 atoms, 48 k-points, spin-polarised): 92 min on 32 vCPUs (AMD EPYC).", "The learned potential PET-OMat, finite-difference Hessian to precondition DFT's relaxation (12 atoms): 9 s on 4 vCPUs (Intel Xeon).", "VASP, LAK relaxation (12 atoms, 36 k-points, spin-polarised, 5 steps): 9.3 min on 16 vCPUs (AMD EPYC).", "VASP, LAK single point with band energies (12 atoms, 192 k-points, bands at 59 k-points, spin-polarised): 15 min on 16 vCPUs (AMD EPYC).", "Together these used 83 vCPU-hours."]}}